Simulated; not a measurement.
{"title": "The residual resistivity of NiSi (MnP type) with Zn on sites of Si, 6.2 for each 100 of all its sites, which is 12% of its Si sites", "composition, at.%": {"Ni": 50.0, "Si": 43.8, "Zn": 6.2}, "the perfect crystal": "NiSi (MnP type), Pnma (62)", "series": ["The residual resistivity of NiSi (MnP type) with Zn on sites of Si", "The residual resistivity of NiSi (MnP type) with defects, about 6 for each 100 of all the crystal's sites", "The residual resistivity of silicides with Zn on sites of Si, about 6 for each 100 of all the crystal's sites"], "method": "The Kubo–Greenwood formula, summed by our own script on the levels and velocities of plane-wave PAW DFT in VASP 6.6.1, in r²SCAN, PBEsol and LDA, all on structures that PBEsol relaxed at 400 eV on 2×2×2 k-points. Each method has one self-consistent run on each cell, on 8 other inequivalent k-points, at 400 eV, with a Gaussian smearing of 0.1 eV and the PBE PAW datasets Si, Ni and Zn. These cells have no spin, since PBEsol, begun with parallel moments, had kept none over 0.15 μB by the end of its relaxation, though its iterations can lose weak ones. A periodic cell conducts perfectly by itself, so each one's conductivity, as a mean over directions, was summed with an added scattering rate η of 0.1 to 0.5 eV (a Lorentzian's half width), and fitted to 1/(ρ + aη) + cη. The result is the cells' mean ρ, and the extrapolation is our own. The atoms are at rest, so it leaves out phonons, as well as grain boundaries, surfaces, spin–orbit coupling and localisation beyond the cell.", "structures found by": "Three supercells of different shapes each had 96 Ni and 96 Si sites. In each, 12 random Si atoms were replaced by Zn. Each cell was shaken and relaxed on the learned potential PET-MAD, and PBEsol then relaxed its atoms and its cell. The disorder is frozen in, and wasn't annealed. We didn't calculate whether the crystal would hold so much, or would hold it in this form, so a real film may instead have other defects, clusters or a second phase.", "our tests": "We compared about 680 of our results with about 3 defects for each 100 sites, in PBEsol, with the dilute limit by another method and program, which they needn't match exactly. In hosts with ample carriers, about 530 defects with no spin gave a median of 0.99 times that limit, with four fifths between 0.78 and 1.22 times, and all between 0.3 and 2.5. Another 70 weak scatterers, whose limit is under 5 µΩ·cm, gave 0.8 to 2.3 times, and 34 that were run with spin 0.2 to 1.9. In semimetals and other hosts with few carriers, 46 gave 0.1 to 3.3 times. That leaves out the cases that we call unresolved and ten whose guests lay in another place, and no larger amount was compared. The functionals share these errors, so their spread is no bound on them.", "lab check": "This method narrowly passed its lab check on crystals. r²SCAN (or PBEsol, for three with moments) was off by a factor of 1.32 on average, where our limit for passing is 1.35, against the measured residual resistivities of 21 crystals with 2 to 26% of vacancies or solutes. It gave 0.6 to 1.3 times the measured value, but 3.5 times for one nitride whose perfect crystal is unstable. It put in the right order all ten pairs that differ only in amount, and whose measured values differ by over 20%. None had interstitials or exchanged atoms, and none was of NiAl, TiN, Ru, Mo, Rh or Ir.", "doubts": ["Some of these results are doubtful; see the notes after them."], "results": {"r²SCAN": {"the residual resistivity, in µΩ·cm": 21.6, "the same from each cell alone, µΩ·cm": [19.5, 23.2, 22.1], "the same from η of 0.2 to 0.6 eV, µΩ·cm": 25.4, "the same for the perfect crystal, which should give zero, µΩ·cm": 0.9, "states at the Fermi level, per eV and atom": 0.24, "the perfect crystal's states there": 0.26}, "PBEsol": {"the residual resistivity, in µΩ·cm": 20.6, "the same from each cell alone, µΩ·cm": [18.7, 21.8, 21.3], "the same from η of 0.2 to 0.6 eV, µΩ·cm": 24.4, "the same for the perfect crystal, which should give zero, µΩ·cm": 1.0, "states at the Fermi level, per eV and atom": 0.25, "the perfect crystal's states there": 0.27}, "LDA": {"the residual resistivity, in µΩ·cm": 20.4, "the same from each cell alone, µΩ·cm": [18.5, 21.5, 21.3], "the same from η of 0.2 to 0.6 eV, µΩ·cm": 24.2, "the same for the perfect crystal, which should give zero, µΩ·cm": 0.9, "states at the Fermi level, per eV and atom": 0.25, "the perfect crystal's states there": 0.27}}, "the methods' range, as % of their mean": 6, "the resistivity over the number of defects for each 100 of all the sites, µΩ·cm": {"r²SCAN": 3.5, "PBEsol": 3.3, "LDA": 3.3}, "each element's rough share of the states at the Fermi level within the atoms' spheres, in r²SCAN, %": {"Ni": 82, "Si": 15, "Zn": 2}, "the relaxed cells, in PBEsol": {"density, g/cm³": 6.39, "the perfect crystal's density, g/cm³": 6.09, "swelling over the perfect crystal with as many sites, % by volume (unsure by 0.5 points or more)": 0.4, "the largest principal strain of any cell against the perfect crystal, at equal volumes, % (unsure by up to 2 points)": 5.3, "rms move of the atoms from their sites, Å": 0.11, "shortest and typical distance from an atom of the first element to the nearest of the second, Å": {"Zn–Zn": [2.57, 3.13], "Zn–Si": [2.51, 2.61], "Zn–Ni": [2.3, 2.38], "Si–Si": [2.53, 2.61], "Si–Ni": [2.19, 2.26], "Ni–Ni": [2.51, 2.62]}}, "the first cell": {"vectors, Å": [[-0.002, 6.286, -11.458], [-10.576, -6.278, -5.726], [-10.57, 6.275, 5.72]], "atoms, Å": [["Si", -14.89, 0.77, -5.3], ["Si", -14.19, 2.3, -2.49], ["Si", -11.51, 2.39, -0.46], ["Si", -12.2, 0.76, -3.34], ["Si", -14.82, 0.82, 0.4], ["Si", -11.59, 8.76, -6.14], ["Si", -12.26, 7.17, -8.98], ["Si", -14.15, 5.57, -8.19], ["Si", -11.51, 5.49, -6.13], ["Si", -12.25, 3.94, -9.07], ["Si", -14.84, 3.92, -5.34], ["Si", -14.11, 5.53, -2.4], ["Si", -12.25, 3.93, -3.26], ["Si", -14.95, 3.82, 0.39], ["Si", -3.65, -0.81, -2.48], ["Si", -12.26, 3.98, 2.5], ["Si", -14.85, 7.07, -5.28], ["Si", -3.65, 2.38, -8.22], ["Si", -11.56, 8.57, -0.38], ["Si", -9.61, -2.47, -5.34], ["Si", -8.9, -0.83, -2.47], ["Si", -6.28, 5.55, -11.82], ["Si", -7.02, -2.42, -3.27], ["Si", -9.61, 0.75, -11.05], ["Si", -8.89, 2.34, -8.16], ["Si", -6.26, 2.34, -6.13], ["Si", -6.95, 0.77, -9.03], ["Si", -9.64, 0.71, -5.33], ["Si", -8.85, 2.34, -2.52], ["Si", -6.29, 2.38, -0.44], ["Si", -6.98, 0.78, -3.31], ["Si", -9.61, 0.83, 0.43], ["Si", -8.87, 8.68, -8.13], ["Si", -6.98, 7.11, -8.95], ["Si", -9.6, 3.95, -11.02], ["Si", -8.94, 5.52, -8.16], ["Si", -6.3, 5.58, -6.12], ["Si", -7.01, 3.94, -9.01], ["Si", -9.55, 3.92, -5.31], ["Si", -8.91, 5.51, -2.44], ["Si", -6.26, 5.45, -0.41], ["Si", -9.65, 3.92, 0.32], ["Si", -8.87, 5.51, 3.22], ["Si", -16.8, 5.5, -11.77], ["Si", -6.95, 3.99, 2.47], ["Si", -9.73, 7.12, -5.28], ["Si", -8.81, 8.73, -2.48], ["Si", -16.83, 2.4, -6.19], ["Si", -6.99, 7.07, -3.25], ["Si", -9.61, 7.04, 0.46], ["Si", -19.39, 2.33, -2.5], ["Si", -16.83, 2.27, -0.5], ["Si", -9.56, 10.27, -5.32], ["Si", -19.45, 5.49, -8.2], ["Si", -16.77, 5.43, -6.09], ["Si", -4.31, 0.74, -5.25], ["Si", -3.6, 2.32, -2.45], ["Si", -4.39, 0.79, 0.47], ["Si", -14.27, 2.41, -13.82], ["Si", -11.51, 2.36, -11.9], ["Si", -12.24, 0.8, -14.75], ["Si", -4.37, 3.97, -11.09], ["Si", -3.6, 5.47, -8.15], ["Si", -11.58, -0.84, -11.88], ["Si", -1.69, 3.94, -9.0], ["Si", -4.41, 3.96, -5.26], ["Si", -14.2, -0.79, -8.19], ["Si", -11.51, -0.88, -6.18], ["Si", -12.24, -2.41, -8.99], ["Si", -14.89, -2.39, -5.33], ["Si", -14.11, -0.8, -2.47], ["Si", -11.53, 5.53, -11.86], ["Si", -12.25, -2.43, -3.27], ["Si", -14.88, 0.85, -11.1], ["Si", -14.15, 2.33, -8.16], ["Si", -11.52, 2.34, -6.19], ["Si", -12.25, 0.74, -9.0], ["Si", -9.67, -5.45, -5.35], ["Si", -6.29, 2.36, -11.93], ["Si", -17.59, 7.09, -8.92], ["Si", -9.63, -2.33, -11.07], ["Si", -8.88, -0.82, -8.19], ["Si", -6.25, -0.81, -6.15], ["Si", -17.51, 3.87, -3.3], ["Ni", -15.74, 0.69, -1.76], ["Ni", -13.21, 2.35, -4.67], ["Ni", -10.6, 2.35, -4.0], ["Ni", -13.13, 0.8, -1.12], ["Ni", -15.86, 6.99, -7.42], ["Ni", -13.19, 2.42, 1.03], ["Ni", -10.58, 2.41, 1.77], ["Ni", -13.11, 7.01, -6.74], ["Ni", -15.72, 3.96, -7.48], ["Ni", -13.18, 5.59, -10.35], ["Ni", -10.62, 5.55, -9.66], ["Ni", -13.14, 3.95, -6.86], ["Ni", -15.81, 3.91, -1.8], ["Ni", -13.27, 5.41, -4.66], ["Ni", -10.58, 5.42, -3.97], ["Ni", -13.23, 3.82, -1.14], ["Ni", -5.35, 4.02, -13.22], ["Ni", -13.4, 5.32, 1.05], ["Ni", -10.54, 5.37, 1.77], ["Ni", -13.19, 10.33, -6.78], ["Ni", -5.27, 0.77, -7.5], ["Ni", -13.34, 8.76, -4.7], ["Ni", -10.58, 8.79, -3.97], ["Ni", -13.3, 7.2, -1.05], ["Ni", -10.57, 4.0, -13.19], ["Ni", -7.98, -0.82, -4.66], ["Ni", -5.39, -0.84, -3.96], ["Ni", -7.87, 4.05, -12.46], ["Ni", -10.53, 0.75, -7.52], ["Ni", -7.97, 2.34, -10.38], ["Ni", -5.36, 2.4, -9.69], ["Ni", -7.9, 0.74, -6.84], ["Ni", -10.52, 0.79, -1.8], ["Ni", -8.03, 2.23, -4.73], ["Ni", -5.3, 2.28, -3.96], ["Ni", -7.92, 0.77, -1.1], ["Ni", -10.56, 7.15, -7.48], ["Ni", -7.96, 2.39, 1.1], ["Ni", -5.35, 2.39, 1.8], ["Ni", -7.98, 7.06, -6.83], ["Ni", -10.55, 3.91, -7.53], ["Ni", -8.0, 5.56, -10.33], ["Ni", -5.37, 5.47, -9.66], ["Ni", -7.9, 3.95, -6.81], ["Ni", -10.46, 3.84, -1.87], ["Ni", -8.06, 5.67, -4.7], ["Ni", -5.28, 5.64, -3.97], ["Ni", -7.92, 3.9, -1.09], ["Ni", -10.48, 10.18, -7.54], ["Ni", -8.02, 5.37, 1.01], ["Ni", -15.81, -0.84, -4.01], ["Ni", -7.9, 10.33, -6.82], ["Ni", -10.37, 7.23, -1.78], ["Ni", -8.08, 8.52, -4.65], ["Ni", -15.84, 2.12, -9.55], ["Ni", -7.88, 7.07, -1.06], ["Ni", -20.9, 0.82, -1.89], ["Ni", -18.57, 2.45, -4.72], ["Ni", -15.82, 2.41, -4.0], ["Ni", -18.45, 0.73, -1.08], ["Ni", -10.54, 10.15, -1.77], ["Ni", -18.61, 5.66, -10.4], ["Ni", -15.89, 5.77, -9.63], ["Ni", -18.47, 4.0, -6.79], ["Ni", -5.32, 0.78, -1.78], ["Ni", -2.76, 2.45, -4.66], ["Ni", -10.56, -3.86, -9.7], ["Ni", -2.83, 0.72, -1.07], ["Ni", -5.2, 6.97, -7.56], ["Ni", -13.35, -3.95, -4.56], ["Ni", -10.63, -3.92, -3.91], ["Ni", -13.17, 0.81, -12.55], ["Ni", -5.3, 3.97, -7.48], ["Ni", -2.76, 5.52, -10.29], ["Ni", -10.59, -0.79, -15.33], ["Ni", -2.67, 3.88, -6.8], ["Ni", -5.21, 3.9, -1.76], ["Ni", -13.26, -0.81, -10.37], ["Ni", -10.62, -0.8, -9.68], ["Ni", -13.22, -2.31, -6.84], ["Ni", -15.79, 4.12, -13.3], ["Ni", -13.21, -0.84, -4.65], ["Ni", -10.61, -0.88, -3.97], ["Ni", -13.13, 3.93, -12.55], ["Ni", -15.83, 0.74, -7.46], ["Ni", -13.17, 2.29, -10.36], ["Ni", -10.59, 2.33, -9.68], ["Ni", -13.16, 0.73, -6.8], ["Ni", -10.59, 0.7, -13.19], ["Ni", -7.94, -3.99, -4.69], ["Ni", -15.98, 2.28, 1.72], ["Ni", -7.84, 0.63, -12.44], ["Ni", -10.46, -2.37, -7.56], ["Ni", -7.95, -0.83, -10.34], ["Ni", -15.84, 5.46, -3.92], ["Ni", -7.87, -2.36, -6.82], ["Zn", -14.23, 8.66, -8.14], ["Zn", -14.92, 3.92, -10.89], ["Zn", -11.59, 5.56, -0.51], ["Zn", -11.53, 11.91, -6.17], ["Zn", -12.21, 7.11, -3.29], ["Zn", -6.23, 8.7, -6.14], ["Zn", -6.96, 3.97, -3.39], ["Zn", -17.49, 0.77, -3.37], ["Zn", -17.42, 3.93, -9.16], ["Zn", -11.64, -4.03, -6.21], ["Zn", -1.66, 0.72, -3.3], ["Zn", -8.9, 2.33, -13.78]]}, "notes_on_the_results": {"doubts": ["A cell changed its shape by 5%, which a film's surroundings might not allow."]}, "run_times": ["relaxations with the learned potential PET-MAD, and not DFT, 4 runs (192 atoms): 35 to 1,156 s each on 4 vCPUs (AMD EPYC).", "PBEsol test for moments, in VASP, 4 runs (192 atoms): 892 to 1,920 s each on 32 vCPUs (AMD EPYC).", "PBEsol relaxation, in VASP, 4 runs (192 atoms): 1,299 to 3,428 s each on 32 vCPUs (AMD EPYC, Intel Xeon).", "r²SCAN single point with optical matrix elements, in VASP, 6 runs (192 atoms): 1,381 to 3,083 s each on 32 vCPUs (AMD EPYC, Intel Xeon).", "PBEsol single point with optical matrix elements, in VASP, 6 runs (192 atoms): 1,241 to 2,326 s each on 32 vCPUs (AMD EPYC, Intel Xeon).", "LDA single point with optical matrix elements, in VASP, 6 runs (192 atoms): 884 to 2,314 s each on 32 vCPUs (AMD EPYC, Intel Xeon)."]}